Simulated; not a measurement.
{"formula": "Cu5Te2Se2", "space_group": "C2/m", "property": "electric field gradients and quadrupole couplings", "method": {"name": "r²SCAN", "program": "dft", "known_error": "In our tests on 74 crystals, 83 quadrupole couplings of various elements lay typically 10% from the measured ones, and within 25% four times in five, though small ones can be far off."}, "notes": ["The gradients are for atoms at rest. Vzz is the tensor's principal value of largest size. A coupling is the size of eQVzz/h, for the isotope's tabulated quadrupole moment Q (Stone, IAEA, INDC(NDS)-0833, 2021). A site's number counts its element's sites in the structure's order.", "Spin–orbit coupling is left out, which can move the gradients at and beside Te. In our tests it moved some heavy elements' by next to nothing, and Bi's in Bi₂Se₃ by over half."], "caution": "Some of these results are doubtful; see the notes after them.", "structure": {"cell": {"a": 14.223, "b": 3.971, "c": 6.753, "beta": 106.48}, "sites": [["Cu", "2a", 0, 0, 0], ["Cu", "4i", 0.2009, 0, 0.5533], ["Cu", "4i", 0.3067, 0, 0.9654], ["Te", "4i", 0.3897, 0, 0.6709], ["Se", "4i", 0.1273, 0, 0.8385]], "relaxed_in": "r²SCAN", "starting_structure": "a calculated one from the Alexandria database"}, "values": {"sites": {"Cu1": {"Vzz_1e21_V_per_m2": -2.43, "asymmetry": 0.03, "Vzz_axis": "towards a neighbouring Se", "isotope": "63Cu", "quadrupole_coupling_size_MHz": 12.9, "highest_NQR_line_MHz": 6.46}, "Cu2": {"Vzz_1e21_V_per_m2": 0.78, "asymmetry": 0.41, "Vzz_axis": "at 87° to its shortest bond (to Se)", "isotope": "63Cu", "quadrupole_coupling_size_MHz": 4.14, "highest_NQR_line_MHz": 2.13}, "Cu3": {"Vzz_1e21_V_per_m2": 1.76, "asymmetry": 0.65, "Vzz_axis": "along a", "isotope": "63Cu", "quadrupole_coupling_size_MHz": 9.37, "highest_NQR_line_MHz": 5.01}, "Te": {"Vzz_1e21_V_per_m2": -15.1, "asymmetry": 0.12}, "Se": {"Vzz_1e21_V_per_m2": 6.89, "asymmetry": 0.01}}}, "ground_state": {"method": "r²SCAN", "program": "dft", "energy_above_hull_meV_per_atom": 68, "magnetic_order": "none"}, "notes_on_the_results": {"notes": ["By Löwdin's projections, Cu1's d orbitals hold 9.75 electrons, and dxy + dx²−y² − (dxz + dyz)/2 − dz² is +0.14, with z along the axis of Vzz; Cu2's d orbitals hold 9.74 electrons, and dxy + dx²−y² − (dxz + dyz)/2 − dz² is +0.04, with z along the axis of Vzz; Cu3's d orbitals hold 9.73 electrons, and dxy + dx²−y² − (dxz + dyz)/2 − dz² is +0.03, with z along the axis of Vzz. These counts move charge from anions to cations, so they compare only between sites with like neighbours, and to about 0.03 electron. A positive imbalance makes Vzz more positive, but uneven p orbitals, which aren't counted, often outweigh it.", "At Te and Se, a coarser mesh of k-points may change the gradient by up to a quarter, or by 0.04 × 10²¹ V/m² where it is small."]}, "run_times": {"this_property": ["r²SCAN single point with electric field gradients, 2 runs (9 atoms): 47 s (1,024 k-points) and 81 s (2,304 k-points) on 16 vCPUs (Intel Xeon).", "r²SCAN single point (9 atoms, 540 k-points): 22 s on 16 vCPUs (AMD EPYC).", "Together these used 40 vCPU-minutes."]}}